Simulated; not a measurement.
{"formula": "Y6NiIr5", "space_group": "Cmmm", "property": "plasma frequency and Fermi velocity", "method": {"name": "r²SCAN", "program": "The DFT code and BoltzTraP2 26.3.1", "known_error": "In our tests on 28 metals, its plasma frequencies missed the measured ones by 13% in the median and were mostly too high, most of all in the magnets Fe and FeSn, at 1.7 and 2.6 times the measured."}, "notes": ["BoltzTraP2 interpolated the bands from 1050 irreducible k-points. The sums over the Fermi surface are at 300 K, without spin–orbit coupling. The plasma frequency is Drude's, unscreened. All electrons are taken to have one mean free path λ, which isn't calculated. Correlations that make electrons heavier are left out.", "These are the figures of the magnetic order that is given, and can change much with that order.", "The remaining notes are on the crystal's structure and ground state.", "The magnetic orders were compared without spin–orbit coupling, which is strong on Ir, and can change which is lowest."], "caution": "The crystal's structure or ground state is in some doubt; see the notes after the results.", "values": {"plasma_frequency_eV": 4.14, "rms_fermi_velocity_1e5_m_per_s": 6.09, "resistivity_times_mean_free_path_1e-16_ohm_m2": 19.0, "lowest_plasma_frequency_eV": 4.07, "highest_plasma_frequency_eV": 4.22, "resistivity_times_mean_free_path_along_best_axis_1e-16_ohm_m2": 17.7, "resistivity_times_mean_free_path_along_worst_axis_1e-16_ohm_m2": 20.1, "spin_polarisation_of_current_percent": 41}, "structure": {"cell": {"a": 4.822, "b": 14.479, "c": 6.825}, "sites": [["Y", "4k", 0, 0, 0.2494], ["Y", "8n", 0, 0.3334, 0.2492], ["Ni", "2b", 0.5, 0, 0], ["Ir", "2c", 0.5, 0, 0.5], ["Ir", "4i", 0, 0.1652, 0], ["Ir", "4j", 0, 0.1671, 0.5]], "relaxed_in": "r²SCAN", "starting_structure": "a calculated one from the Alexandria database"}, "ground_state": {"method": "r²SCAN", "program": "dft", "energy_above_hull_meV_per_atom": 30, "magnetic_order": "ferromagnetic", "kind_of_order_is_decided_in_this_method": false}, "notes_on_the_results": {"notes": ["The plasma frequency is 4.22 eV along a, 4.14 along b and 4.07 along c, with a root mean square of 4.14.", "The resistivity times λ is 17.7 × 10⁻¹⁶ Ω m² along c, 19.3 along a and 20.1 along b, with a harmonic mean of 19.0.", "The mean plasma frequency is 3.48 eV for the majority spin and 2.25 eV for the minority spin, which add in squares. In these sums the two spins have 0.22 and 0.13 states per eV and atom, with root-mean-square velocities of 6.42 and 5.46 × 10⁵ m/s. With one relaxation time, the current's spin polarisation is 41%, in favour of the majority spin.", "The remaining notes are on the crystal's structure and ground state.", "The magnetic order is undecided, since the lowest states are too close to rank with confidence. DFT often gives a metal weak moments that the real one lacks, so this one's may not be real."]}, "run_times": {"this_property": ["r²SCAN single point with band energies, 9 runs (12 atoms, 384 k-points, spin-polarised): from 29 s (bands at 70 k-points) to 76 s (bands at 320 k-points) on 16 vCPUs (AMD EPYC), summing to 8.3 min.", "BoltzTraP2, band interpolation and Boltzmann transport, 4 runs (12 atoms, 16 bands): from 9 s (70 irreducible k-points) to 18 s (1,050 irreducible k-points) on 4 vCPUs (AMD EPYC), summing to 51 s.", "Together these used 2.3 vCPU-hours."]}}